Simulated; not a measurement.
{"formula": "Cu(C2O2S2)2(C6H12O2N)2·2H2O", "space_group": "P-1", "property": "a calculation that gave no result", "of": {"calculation": "magnetocrystalline anisotropy", "settings": {"functional": "r2SCAN", "self-consistent": false}}, "method": {"name": "magnetocrystalline anisotropy, for the crystal as relaxed in r²SCAN+rVV10", "program": "dft"}, "notes": ["The remaining notes are on the crystal's structure and ground state.", "Without a U, the gap in r²SCAN+rVV10 of a compound with moments on an open d shell can be several times too narrow.", "r²SCAN+rVV10 can choose the wrong magnetic order, or give one to a crystal that really has none."], "caution": "The crystal's structure or ground state is in some doubt; see the notes after the results.", "structure": {"cell": {"a": 5.978, "b": 8.368, "c": 12.466, "alpha": 104.36, "beta": 95.11, "gamma": 107.19}, "sites": [["N", "2i", 0.2644, 0.3694, 0.817], ["H", "2i", -0.0088, 0.4361, 0.7433], ["H", "2i", -0.0077, 0.0589, 0.6737], ["H", "2i", 0.0015, 0.6614, 0.6465], ["H", "2i", 0.0985, 0.7177, 0.1801], ["H", "2i", 0.1045, 0.3456, 0.5539], ["H", "2i", 0.1044, 0.1312, 0.4962], ["H", "2i", 0.2188, 0.8684, 0.3876], ["H", "2i", 0.2036, 0.8261, 0.7302], ["H", "2i", 0.3, 0.4685, 0.8922], ["H", "2i", 0.2941, 0.2651, 0.8392], ["H", "2i", 0.3399, 0.7448, 0.5825], ["H", "2i", 0.384, 0.5376, 0.207], ["H", "2i", 0.417, 0.547, 0.7301], ["H", "2i", 0.4189, 0.1696, 0.651], ["Cu", "1a", 0, 0, 0], ["C", "2i", 0.0334, 0.8272, 0.3472], ["C", "2i", 0.0136, 0.3193, 0.7601], ["C", "2i", 0.134, 0.233, 0.5748], ["C", "2i", 0.3095, 0.7589, 0.0248], ["C", "2i", 0.3923, 0.2864, 0.6344], ["C", "2i", 0.434, 0.657, 0.4407], ["C", "2i", 0.4399, 0.9323, 0.1186], ["C", "2i", 0.4389, 0.4289, 0.7447], ["O", "2i", 0.1721, 0.7187, 0.6697], ["O", "2i", 0.2829, 0.5124, 0.4165], ["O", "2i", 0.3677, 0.0563, 0.8284], ["O", "2i", 0.4045, 0.6453, 0.0142], ["O", "2i", 0.4621, 0.7818, 0.5338], ["S", "2i", 0.0422, 0.7319, 0.9471], ["S", "2i", 0.3105, 0.0913, 0.1455]], "relaxed_in": "r²SCAN+rVV10", "starting_structure": "a measured one from the Crystallography Open Database"}, "ground_state": {"method": "r²SCAN+rVV10", "program": "dft", "energy_above_hull_meV_per_atom": 136, "magnetic_order": "ferromagnetic", "kind_of_order_is_decided_in_this_method": false}, "notes_on_the_results": {"notes": ["The anisotropy is not settled, since second variation couldn't be solved, and self-consistent runs alone aren't made for an order of so low a symmetry. The finest k-mesh has 30 points, with a smearing of 0.05 eV.", "The remaining notes are on the crystal's structure and ground state.", "Its volume ends 6% smaller than in the measured structure from which it began. The calculation leaves out thermal and zero-point expansion.", "The magnetic order is undecided, since the lowest states are too close to rank with confidence."]}, "run_times": {"this_calculation": ["r²SCAN single point with force-theorem magnetic anisotropy, stopped by an error (61 atoms, 30 k-points, spin-polarised): 3.5 min on 16 vCPUs (Intel Xeon).", "r²SCAN single point (61 atoms, 30 k-points, spin-polarised): 39 s on 16 vCPUs (AMD EPYC).", "pymatgen, Ewald sums of magnetic dipoles: 1 s on 4 vCPUs (Intel Xeon).", "Together these used 67 vCPU-minutes."]}}